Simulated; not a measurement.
{"subject": "Segregation of Cu to the coincidence interface of Rh(111) with Al-terminated α-Al2O3(0001)", "series": ["Guests at the coincidence interface of Rh(111) with Al-terminated α-Al2O3(0001), in which the guest changes", "Cu at the interfaces of Rh (fcc), in which the other material or the faces that meet changes"], "method": "Plane-wave PAW r²SCAN, at a cutoff of 540 eV, with no spin–orbit coupling, zero-point energy or entropy. The periodic cell has 164 sites and one guest for every 0.75 nm² of the interface, 9.3 Å from its images. Its size is fixed, and its second interface, whose atoms are held, is 15.2 Å away across the Rh. The learned potential PET-MAD proposed forms at the interface from 19 starts. r²SCAN relaxed 4 of those forms, mostly the likeliest to be lowest. The perfect crystal, in a cell of 108 sites, was searched likewise. The starts had the guest both on sites and in holes, and an atom that it replaces goes to the perfect crystal. A guest beside a vacancy wasn't tried, and a large one may lie lower there. Nor was it tried on the sites of the Al2O3 or inside that, where it may lie lower. Relaxations ran to 0.015 eV/Å, looser than the program's default, on 6 k-points with a Gaussian smearing of 0.25 eV. Each energy is a single point on 33 k-points, at a smearing of 0.15 eV, with a search for lower electronic states, extrapolated to no smearing. In those the program solves a few k-points and interpolates to the rest, which isn't its default, and the search's trials take a coarser mesh. The other cells' meshes are about as dense. The other methods are such single points on r²SCAN's lowest structures, scaled to their own volume of Rh: PBEsol (510 eV, lengths × 0.9943) and RPBE (510 eV, lengths × 1.0142). Neighbours are an element's atoms up to 1.25 times as far as its nearest. A Bader charge is left out where the program warned that the basins are ill-defined. A segregation energy is a form's energy less that of the guest's lowest form in the perfect crystal, so a negative one means that the interface binds it. Whether the guest would dissolve or precipitate isn't tested.", "known_errors": "In our tests on 6 cases at interfaces, twice the area moved the lowest segregation energy by 0.04 eV on average (8% of the mean size, and at most 0.11 eV), and the change in the work of separation by 0.07 eV on average (8% of the mean size, and at most 0.18 eV). Harder searches on other potentials found a form over 0.05 eV lower, in the bulk or at the interface, in none of 20 random cases, and on the faces in 4 of 20. None of those tests had a compound wire or SiO2. ", "lab_check": "Too few measurements could be compared to pass or fail our segregation energies at interfaces. Against the only one, a loosely measured enthalpy at Al's interface with Al₂O₃, r²SCAN bound the guest too weakly, by 57% of the measured size.", "clean_interface": {"method": "r²SCAN", "surface_cells_of_wire_and_partner": [3, 1], "angle_between_their_shortest_lattice_vectors_deg": 30.0, "wire_strain_percent": 0, "partner_principal_strains_percent": [-2.2, -2.2], "wire_thickness_A": 15.2, "partner_thickness_A": 9.7, "wire_atoms_in_a_full_layer": 12, "wire_atoms_added_at_the_interface": 0, "wires_outer_layers": [{"atoms": 12, "spacing_from_the_partners_first_layer_A": 1.94}], "pairs_across_the_interface": {"Rh-Al": {"shortest_A": 2.54, "within_3.16_A": {"pairs_per_nm2": 16.0, "mean_A": 2.54}}, "Rh-O": {"shortest_A": 2.33, "within_2.5_A": {"pairs_per_nm2": 16.0, "mean_A": 2.33}}}, "work_of_separation_J_m2": 1.43, "work_of_parting_one_layer_within_the_wire_J_m2": 4.7, "found_by": "learned potentials' searches over translations and the number of the wire's atoms, with the lowest forms relaxed in r²SCAN. The orientation and termination were chosen, and the interface was kept sharp.", "works_between_the_materials": "They're of this form in a slab with the oxide's far face bare, since a second interface raises them."}, "doubts": ["Some of these results are doubtful; see the notes after them."], "in_the_perfect_crystal": [{"form": "in place of Rh", "r²SCAN": {"site_without_the_guest": {"neighbours": "12 Rh at a mean 2.69 Å", "Voronoi_volume_A3": 13.7}, "guest_to_neighbours_A": {"Rh": [2.68, 2.68, 2.68, 2.68, 2.68, 2.68, 2.68, 2.68, 2.68, 2.68, 2.68, 2.68]}, "guest_Voronoi_volume_A3": 13.6, "largest_move_of_the_host_A": 0.01, "guest_Bader_charge_e": 0.24}}], "at_the_interface": [{"form": "in place of Rh, 1.0 Å from the plane (the tightest site)", "such_places_per_nm2": 15.99, "r²SCAN": {"site_without_the_guest": {"neighbours": "1 O at a mean 2.33 Å, 1 Al at a mean 2.54 Å and 9 Rh at a mean 2.69 Å", "Voronoi_volume_A3": 13.5}, "guest_to_neighbours_A": {"O": [2.49], "Al": [2.53], "Rh": [2.6, 2.61, 2.62, 2.62, 2.64, 2.64, 2.65, 2.77, 2.77]}, "guest_Voronoi_volume_A3": 13.5, "largest_move_of_the_host_A": 0.07, "guest_Bader_charge_e": 0.18}}, {"form": "in place of Rh, 3.1 Å from the plane", "such_places_per_nm2": 5.33, "r²SCAN": {"site_without_the_guest": {"neighbours": "12 Rh at a mean 2.68 Å", "Voronoi_volume_A3": 13.5}, "guest_to_neighbours_A": {"Rh": [2.65, 2.65, 2.65, 2.66, 2.66, 2.66, 2.67, 2.67, 2.67, 2.67, 2.67, 2.67]}, "guest_Voronoi_volume_A3": 13.4, "largest_move_of_the_host_A": 0.04, "guest_Bader_charge_e": 0.26, "segregation_energy_eV": -0.18}}, {"form": "in place of Rh, 3.2 Å from the plane", "such_places_per_nm2": 5.33, "r²SCAN": {"site_without_the_guest": {"neighbours": "12 Rh at a mean 2.68 Å", "Voronoi_volume_A3": 13.5}, "guest_to_neighbours_A": {"Rh": [2.64, 2.64, 2.64, 2.67, 2.67, 2.67, 2.67, 2.67, 2.67, 2.67, 2.67, 2.67]}, "guest_Voronoi_volume_A3": 13.4, "largest_move_of_the_host_A": 0.04, "segregation_energy_eV": -0.16}}, {"form": "in place of Rh, 3.1 Å from the plane (the roomiest site)", "such_places_per_nm2": 5.33, "r²SCAN": {"site_without_the_guest": {"neighbours": "12 Rh at a mean 2.70 Å", "Voronoi_volume_A3": 13.8}, "guest_to_neighbours_A": {"Rh": [2.67, 2.68, 2.68, 2.68, 2.68, 2.68, 2.7, 2.7, 2.7, 2.71, 2.71, 2.71]}, "guest_Voronoi_volume_A3": 13.8, "largest_move_of_the_host_A": 0.02, "guest_Bader_charge_e": 0.27, "segregation_energy_eV": -0.06}}], "cohesion": {"method": "The cell is parted between its two materials by 13 Å of vacuum, with a dipole correction, and relaxed. The change in the work of separation is the guest's energy on the faces less that in its lowest form at the interface (Rice and Wang's measure), so a positive one strengthens it and a negative one embrittles it. This is ideal brittle parting, with no plasticity, and it matters only as far as the guest gathers there. r²SCAN relaxed 2 of the potential's forms on the faces. The two materials stay joined at the cell's second interface.", "lab_check": "This sort missed its lab check, of the sign of a guest's effect on adhesion. With the guest in the lowest form that counted on either face, r²SCAN (in some cases r²SCAN+rVV10) had the right sign in 12 of 13 cases where it lowers a measured adhesion, and in 6 of 11 where it raises one (3 of 11 before we found values on oxides' faces unsound, and stopped counting them). With the guest kept on the wire's face those were 9 of 13 and 9 of 11. Most of the measurements are loose, and a bare face can be far more reactive than a real one.", "doubts": ["Some of these results are doubtful; see the notes after them."], "with_the_guest_on_the_face_of_the_wire": {"form": "in place of Rh, in the outermost plane of the face of Rh", "r²SCAN": {"site_without_the_guest": {"neighbours": "9 Rh at a mean 2.68 Å"}, "guest_to_neighbours_A": {"Rh": [2.68, 2.68, 2.68, 2.68, 2.68, 2.68, 2.68, 2.69, 2.69]}, "largest_move_of_the_host_A": 0.02, "guest_Bader_charge_e": 0.18, "change_in_work_function_eV": -0.03, "segregation_energy_eV": -0.36}}, "with_the_guest_on_the_face_of_the_other_material": "No value is given. In this cell a guest there can trade electrons with the wire, through the second interface, which it couldn't once they were parted. ", "notes_on_the_results": {"doubts": ["In r²SCAN, on the faces, the cell without the guest is magnetic, which may be an artefact."]}}, "structure": {"about": "The lowest form at the interface, relaxed in r²SCAN, in Å, from the guest outwards. The interface is normal to z.", "cell": [[8.062, 4.655, 0.0], [-8.062, 4.655, 0.0], [0.0, 0.0, 24.9]], "atoms": "Cu 0.00 0.00 0.00; O 0.05 -0.08 2.48; Al -1.33 0.77 2.01; Rh -1.36 -2.22 0.08; Rh 1.24 2.29 0.08; Rh 1.32 0.79 -2.12; Rh -0.02 -1.53 -2.13; Rh -1.37 0.79 -2.11; Rh 1.24 -2.33 0.07; Rh 2.64 0.09 0.07; Rh -1.36 2.41 0.08; Rh -2.77 -0.02 0.08; O -1.33 -2.19 2.41; O 1.20 2.31 2.41; O 1.20 -2.34 2.40; O 2.70 0.14 2.41; Al 2.66 -1.53 2.02; O -1.33 2.45 2.40; O -2.82 -0.01 2.40; Rh 2.66 -1.53 -2.07; Al 1.32 0.79 3.40; Rh -2.71 -1.53 -2.10; Rh -0.02 3.12 -2.11; Al -0.02 -1.52 3.66; Rh 1.32 -0.76 -4.29; Rh -1.37 -0.76 -4.29; Rh -0.02 1.57 -4.29; Al -1.36 -3.86 2.02; Al 2.66 3.11 2.02; Rh 1.31 -3.86 -2.10; Rh -1.36 -3.86 -2.08; Rh 4.00 0.80 -2.11; Al -2.71 -1.53 3.39; Rh -3.98 2.30 0.09; Rh 0.04 4.63 0.08; Rh -4.06 0.80 -2.11; Rh 4.08 2.30 0.08; Al -0.02 3.11 3.65; O 1.34 -0.66 4.59; O 0.07 1.52 4.60; O -1.46 -0.81 4.59; O -3.97 2.26 2.40; O 0.06 4.58 2.41; O 4.10 2.26 2.40; Rh 5.27 -0.02 0.09; Rh -0.02 -3.09 -4.29; Rh 2.67 1.57 -4.29; Al 1.32 -3.86 3.38; Rh -2.71 1.57 -4.28; Rh -5.40 0.10 0.09; O 2.58 1.53 4.57; Al 4.01 0.79 3.64; Al -4.05 0.79 3.64; O 0.06 -3.14 4.57; O -2.70 1.66 4.57; Al -1.36 0.79 5.51; O 5.24 -0.02 2.40; O -5.36 0.13 2.40; Rh 2.66 -3.09 -4.28; Rh 4.01 -0.76 -4.28; Rh -2.71 -3.09 -4.28; Rh -4.05 -0.76 -4.27; Rh 5.35 -1.53 -2.10; Rh -5.40 -1.54 -2.08; O -2.70 -2.99 4.57; O -3.97 -0.81 4.57; O 2.58 -3.13 4.57; O 4.09 -0.82 4.57; Al 1.32 0.79 6.00; Al 2.67 -1.54 5.51; Rh -0.02 0.02 -6.48; Al 5.36 -1.54 3.38; Al -2.70 -1.53 5.99; O -0.12 0.05 6.79; Al -1.36 -3.86 5.51; Rh 1.32 -2.31 -6.48; Rh 2.67 0.02 -6.48; Rh -1.37 -2.31 -6.48; Rh 1.32 2.35 -6.48; Rh -2.71 0.02 -6.49; Rh -1.37 2.35 -6.49; Al 1.32 -3.86 5.99; O -1.35 2.24 6.78; O -2.63 0.09 6.78; O 1.41 -2.24 6.78; O 2.69 -0.09 6.79; O -1.34 -2.42 6.78; O 1.41 2.42 6.79; Al -5.39 -1.53 5.51; Rh 4.01 -2.31 -6.47; Rh -0.02 -4.63 -6.47; Rh 6.69 -0.76 -4.28; Rh -4.06 -2.31 -6.47; Al -0.02 -1.53 7.84; Rh -6.74 -0.76 -4.28; O 6.61 -0.80 4.57; O 3.91 -2.27 6.78; O -6.73 -0.66 4.57; Al 5.36 -1.53 5.99; O 3.91 2.38 6.78; Al -1.36 0.79 8.09; Rh 5.35 0.02 -6.48; Rh -5.40 0.02 -6.48; Al -0.02 3.12 7.84; O -5.37 -0.09 6.78; Al 2.67 -1.53 8.09; O 5.44 0.09 6.78; Rh 1.32 0.79 -8.67; Rh -0.02 -1.53 -8.69; Rh -1.37 0.79 -8.69; Al 4.01 0.79 7.84; Al -4.05 0.79 7.84; Al -1.36 -3.86 8.09; O -1.29 -0.76 8.96; O 1.29 -0.82 8.96; O -0.06 1.64 8.96; Rh -2.71 -1.53 -8.67; Rh 2.66 -1.53 -8.69; Rh -0.02 3.12 -8.69; O -0.06 -3.02 8.96; O -2.74 1.50 8.96; O 2.74 1.57 8.96; Rh 1.32 -3.86 -8.67; Rh 4.01 0.79 -8.69; Rh -1.37 -3.86 -8.69; Rh -4.05 0.79 -8.69; Al 1.33 0.79 9.55; O 3.98 -0.69 8.96; O 1.29 3.83 8.96; Al -5.39 -1.53 8.09; O -1.29 3.90 8.96; O -4.09 -0.69 8.96; Al -2.71 -1.53 9.55; Rh 5.35 -1.53 -8.67; Rh -5.40 -1.53 -8.69; Al 1.33 -3.86 9.55; O 7.94 0.05 6.78; O 5.32 1.51 8.96; O -5.32 1.57 8.96; Rh 1.32 -0.75 -10.86; Rh -0.01 1.56 -10.86; Rh -1.38 -0.76 -10.86; Al 5.36 -1.53 9.55; Rh 2.65 1.56 -10.86; Rh -0.01 -3.09 -10.86; Rh -2.71 1.58 -10.86; Rh 2.65 -3.09 -10.86; Rh 4.02 -0.77 -10.86; Rh -2.71 -3.07 -10.86; Rh -4.04 -0.77 -10.86; Rh -0.03 0.01 11.87; Rh 1.32 -2.30 11.87; Rh 2.68 0.01 11.87; Rh -1.35 -2.31 11.87; Rh 1.32 2.36 11.87; Rh -1.35 2.34 11.87; Rh -2.71 0.03 11.87; Rh 4.00 -2.32 11.87; Rh 4.00 2.34 11.87; Rh 6.69 -0.76 -10.86; Rh -6.74 -0.75 -10.86; Rh 5.35 0.03 11.87; Rh -5.38 0.01 11.87; Rh 8.03 0.01 11.87"}, "notes_on_the_results": {"doubts": ["In r²SCAN, at the interface, the cell without the guest is magnetic, which may be an artefact."]}, "run_times": ["relaxations with the learned potential PET-MAD, which propose the guest's sites, 3 runs (108 to 164 atoms): 116 to 389 s each on 16 vCPUs (AMD EPYC).", "r²SCAN relaxation, 9 runs (108 to 164 atoms): 141 to 715 s each on 8 vCPUs (AMD EPYC, Intel Xeon).", "r²SCAN single point, with a search for lower electronic states, in the DFT code, 3 runs (108 to 164 atoms): 40 to 174 s each on one H100.", "r²SCAN single point, with a search for lower electronic states, in the DFT code (108 atoms): 1,155 s on 16 vCPUs (Intel Xeon).", "PBEsol stresses of the perfect crystal, for its lattice, in the DFT code (1 atoms): 6 s on 16 vCPUs (AMD EPYC).", "PBEsol single point, with a search for lower electronic states, in the DFT code (108 atoms): 313 s on 16 vCPUs (AMD EPYC).", "PBEsol single point, with a search for lower electronic states, in the DFT code, 4 runs (108 to 164 atoms): 31 to 36 s each on one H200.", "RPBE stresses of the perfect crystal, for its lattice, in the DFT code (1 atoms): 5 s on 16 vCPUs (AMD EPYC).", "RPBE single point, with a search for lower electronic states, in the DFT code, 3 runs (108 to 164 atoms): 38 to 43 s each on one H200.", "RPBE single point, with a search for lower electronic states, in the DFT code, 3 runs (108 to 164 atoms): 22 to 61 s each on one H100.", "r²SCAN single point, with a search for lower electronic states, in the DFT code, 4 runs (164 atoms): 85 to 157 s each on one H200.", "r²SCAN single point, with a search for lower electronic states, in the DFT code (164 atoms): 1,291 s on 32 vCPUs (AMD EPYC).", "r²SCAN relaxation, 4 runs (164 atoms): 17 to 21 s each on one H200.", "PBEsol single point, with a search for lower electronic states, in the DFT code (164 atoms): 54 s on one H100."]}